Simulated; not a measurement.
{"formula": "Fr2EuBr4", "space_group": "I4/mmm", "property": "electric field gradients and quadrupole couplings", "method": {"name": "r²SCAN+rVV10", "program": "dft", "known_error": "In our tests on 74 crystals, none a known magnet or with a U, 83 quadrupole couplings lay typically 10% from the measured ones, but small ones can be far off, and in four salts with nearly degenerate d orbitals Fe's Mössbauer splittings were mostly 1.6 to 3 times too large."}, "notes": ["The gradients are for atoms at rest. Vzz is the tensor's principal value of largest size. A coupling is the size of eQVzz/h, for the isotope's tabulated quadrupole moment Q (Stone, IAEA, INDC(NDS)-0833, 2021). A site's number counts its element's sites in the structure's order.", "Spin–orbit coupling is left out, which can move the gradients at and beside Eu. In our tests it moved some heavy elements' by next to nothing, and Bi's in Bi₂Se₃ by over half.", "We haven't compared a gradient at Eu with measurement, so the known error doesn't cover it.", "We haven't compared a gradient at Fr with measurement, so the known error doesn't cover it.", "The gradients are those of the magnetic state, whose order, uneven filling of the orbitals or slight distortion can give a site a gradient or an asymmetry that the structure's symmetry forbids. Where it makes a site's atoms differ, the largest is given. An NQR line leaves out the hyperfine field of that order, which would split it.", "The remaining notes are on the crystal's structure and ground state.", "Nearly all the compounds of Fr from which the hull is built are copies of like elements' compounds, so a missing competing phase is likelier than usual.", "r²SCAN can make the volume of a compound of divalent Eu 5% too small.", "r²SCAN puts europium's filled 4f states too high, so the real gap may be much wider than r²SCAN's.", "With spin–orbit coupling a gap in r²SCAN+rVV10 is usually too narrow, so it needn't be nearer the real one than the gap without.", "r²SCAN+rVV10 can choose the wrong magnetic order, or give one to a crystal that really has none."], "caution": "The crystal's structure or ground state is in some doubt; see the notes after the results.", "structure": {"cell": {"a": 5.827, "c": 18.314}, "sites": [["Fr", "4e", 0, 0, 0.3594], ["Eu", "2a", 0, 0, 0], ["Br", "4c", 0, 0.5, 0], ["Br", "4e", 0, 0, 0.1628]], "relaxed_in": "r²SCAN+rVV10", "starting_structure": "a guess, made by putting other elements into another crystal's structure, with its cell estimated from like compounds, by learned potentials and a fit to DFT's volumes"}, "values": {"sites": {"Fr": {"Vzz_1e21_V_per_m2": -5.9, "asymmetry": 0.0}, "Eu": {"Vzz_1e21_V_per_m2": -1.79, "asymmetry": 0.0, "isotope": "151Eu", "quadrupole_coupling_size_MHz": 39.2, "highest_NQR_line_MHz": 11.7}, "Br1": {"Vzz_1e21_V_per_m2": 3.65, "asymmetry": 0.76, "Vzz_axis": "at right angles to c (towards a neighbouring Eu)", "isotope": "79Br", "quadrupole_coupling_size_MHz": 27.3, "highest_NQR_line_MHz": 14.9}, "Br2": {"Vzz_1e21_V_per_m2": 1.77, "asymmetry": 0.0, "Vzz_axis": "along c (towards a neighbouring Eu)", "isotope": "79Br", "quadrupole_coupling_size_MHz": 13.2, "highest_NQR_line_MHz": 6.62}}}, "ground_state": {"method": "r²SCAN+rVV10", "program": "dft", "energy_above_hull_meV_per_atom": 28, "magnetic_order": "ferromagnetic", "kind_of_order_is_decided_in_this_method": false}, "notes_on_the_results": {"notes": ["By Löwdin's projections, Br1's p orbital along the axis of Vzz holds 1.78 electrons, and the two across it 1.87 each on average; Br2's p orbital along the axis of Vzz holds 1.85 electrons, and the two across it 1.90 each on average. These counts move charge from anions to cations, so they compare only between sites with like neighbours, and to about 0.03 electron. In our tests an imbalance of under 0.2 electron followed the gradient poorly.", "The remaining notes are on the crystal's structure and ground state.", "The magnetic order is undecided, since the lowest states are too close to rank with confidence."]}, "run_times": {"this_property": ["r²SCAN+rVV10 single point with electric field gradients (7 atoms, 128 k-points, spin-polarised): 47 s on 4 vCPUs (Intel Xeon).", "r²SCAN+rVV10 single point (7 atoms, 128 k-points, spin-polarised): 59 s on 4 vCPUs (Intel Xeon).", "Together these used 7.1 vCPU-minutes."]}}